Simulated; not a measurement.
{"formula": "FeReBr7", "space_group": "Pc", "property": "magnetic ordering temperature, exchange couplings and magnons", "method": {"name": "r²SCAN+U+rVV10 (U = 2.5 eV on Fe) fit to collinear orders' energies, with a classical Monte Carlo", "program": "The DFT code and UppASD 6.0.2", "known_error": "On oxides and fluorides with a U it was mostly too low, and came within a quarter of the measured ordering temperature for 7 of 9 in our first test but only 1 of 11 in a second, where it gave 0.1 to 2 times the measured one, and it was far too high for a ferromagnetic iodide."}, "notes": ["The couplings are from the energies of collinear orders, with the relaxed crystal held. 21 runs were made, in cells of up to 36 atoms. The k-meshes have 20 to 40 points.", "In a ferrimagnet the Curie–Weiss temperature describes only the susceptibility far above the transition, and says little about the transition itself.", "The Curie–Weiss temperature is much rougher than an ordering temperature, and can have the wrong sign where couplings compete.", "A coupling's neighbours are the number of such pairs that an atom of its first site has, on average.", "With a U the couplings and magnons may still be too strong. Classical spins order too low, which can hide that in the temperature.", "The values leave out spin–orbit coupling.", "The remaining notes are on the crystal's structure and ground state.", "The magnetic orders were compared without spin–orbit coupling, which is strong on Re, and can change which is lowest.", "r²SCAN+U+rVV10 can choose the wrong magnetic order, or give one to a crystal that really has none."], "caution": "Some of these results are doubtful; see the notes after them.", "values": {"curie_temperature_K": 80, "mean_field_temperature_K": 182, "curie_weiss_temperature_K": -237, "model_keeps_the_order": true, "magnon_bandwidth_meV": 33, "spin_wave_stiffness_meV_Å2": 191, "exchange_stiffness_pJ_per_m": 0.57, "mean_spins_with_what_they_induce_μB": {"Fe": 5.0, "Re": 3.0}, "chief_couplings": [{"pair": "Fe–Re", "distance_Å": 3.59, "neighbours": 1, "spins": "opposed", "J_meV": -26.0}, {"pair": "Fe–Re", "distance_Å": 3.77, "neighbours": 1, "spins": "opposed", "J_meV": -17.4}, {"pair": "Fe–Re", "distance_Å": 6.29, "neighbours": 1, "spins": "opposed", "J_meV": -4.3}, {"pair": "Fe–Re", "distance_Å": 6.4, "neighbours": 1, "spins": "opposed", "J_meV": -0.6}, {"pair": "Fe–Re", "distance_Å": 6.53, "neighbours": 1, "spins": "opposed", "J_meV": -1.5}, {"pair": "Fe–Re", "distance_Å": 6.79, "neighbours": 1, "spins": "opposed", "J_meV": -1.3}, {"pair": "Fe–Re", "distance_Å": 7.02, "neighbours": 1, "spins": "opposed", "J_meV": -5.0}, {"pair": "Fe–Re", "distance_Å": 7.26, "neighbours": 1, "spins": "opposed", "J_meV": -2.2}, {"pair": "Re–Re", "distance_Å": 6.4, "neighbours": 2, "spins": "parallel", "J_meV": -1.4}, {"pair": "Re–Re", "distance_Å": 6.43, "neighbours": 2, "spins": "parallel", "J_meV": -5.9}, {"pair": "Fe–Fe", "distance_Å": 6.4, "neighbours": 2, "spins": "parallel", "J_meV": -0.9}, {"pair": "Fe–Fe", "distance_Å": 6.72, "neighbours": 2, "spins": "parallel", "J_meV": -3.1}]}, "structure": {"cell": {"a": 6.724, "b": 6.431, "c": 12.788, "beta": 103.52}, "sites": [["Fe", "2a", 0, 0.028, 0], ["Re", "2a", 0.2456, 0.5125, 0.0921], ["Br", "2a", 0.0177, 0.331, 0.4204], ["Br", "2a", 0.1281, 0.1725, 0.6786], ["Br", "2a", 0.3157, 0.2038, -0.0188], ["Br", "2a", 0.4424, 0.3739, 0.2607], ["Br", "2a", 0.5386, 0.3012, 0.5572], ["Br", "2a", 0.7408, 0.1218, 0.853], ["Br", "2a", 0.9273, 0.3138, 0.1218]], "relaxed_in": "r²SCAN+U+rVV10 (U = 2.5 eV on Fe)", "starting_structure": "a calculated one from the Open Quantum Materials Database"}, "ground_state": {"method": "r²SCAN+U+rVV10", "program": "dft", "energy_above_hull_meV_per_atom": 58, "magnetic_order": "ferrimagnetic"}, "notes_on_the_results": {"notes": ["They are fitted to E = −Σ J e·e over pairs of unit vectors, so a positive J favours parallel spins. There are 14 couplings, out to 7.3 Å, which take in those of longer bonds. Of the couplings, 2 are too small to tell from none, and taken as none. The fit misses the energies by 0.63 meV per spin, where those energies span 58 meV per spin. So large a misfit could hide weak couplings that matter, so the results are rough.", "All of one atom's couplings add up to: Fe +50.3, Re +43.8 meV. In such a sum each counts as positive where it favours this order. In the model, parallel spins lie 58 meV per spin above this order, with the structure held.", "In the model this order is stable against every small turn, so no spiral, canting or other order lies lower.", "The magnons are from linear spin-wave theory without anisotropy. Their stiffness is the geometric mean of three principal values that run from 60 to 370 meV Å².", "With the same couplings, quantum spins that all had one S would have mean-field and Curie–Weiss temperatures (S + 1)/S times as large as these classical ones. But the model's moments differ in size, and if the real spins do too, no such factor holds.", "The remaining notes are on the crystal's structure and ground state.", "The crystal's relaxation moved far from the starting structure.", "The crystal has moments on Re, which has no U, and in our tests on such compounds the gap in r²SCAN+U+rVV10 was typically a third of HSE06's."]}, "run_times": {"this_property": ["r²SCAN+U+rVV10 single point, 21 runs (spin-polarised): from 18 s (18 atoms, 40 k-points) to 2.5 min (36 atoms, 24 k-points) on 16 vCPUs (Intel Xeon), summing to 18 min.", "UppASD, classical Heisenberg Monte Carlo temperature scan with the model's ground state and spin waves (4 spins and 24 couplings per cell, supercells of some thousands of spins): 16 s on 16 vCPUs (AMD EPYC).", "Together these used 4.9 vCPU-hours."]}}